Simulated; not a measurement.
{"material": "amorphous Ta₂₀Te₈₀ oxide", "nominal_atomic_percent": {"O": 67.74, "Ta": 6.45, "Te": 25.81}, "how_its_cells_were_made": "The learned potential PET-MAD-S 1.6 cooled 6 melts of about 98 atoms (starting temperature 2600 to 3300 K) at 57 to 72 K/ps, with its pressure corrected to DFT's, to 45% of their starting temperature, and then to 300 K in a few ps. VASP, in r²SCAN+rVV10 without spin, then relaxed each glass's atoms and volume at 0 K. Springs kept the hot anions from pairing. So fast a quench leaves more disorder than a real glass has, and the composition may really crystallise or unmix.", "cell": "Number 5 of 6. One cell's values scatter about the glass's.", "atoms_in_the_cell": {"O": 70, "Ta": 8, "Te": 25}, "structure": {"method": "A learned potential's quench, last relaxed in r²SCAN+rVV10 by our DFT code.", "cubic_cell_side_angstrom": 11.74, "positions_angstrom": {"O": [[4.47, 4.79, 4.46], [5.88, 7.29, 0.13], [11.35, 0.99, 1.05], [11.1, 8.51, 0.61], [6.53, 6.1, 2.55], [10.34, 3.6, 9.52], [1.03, 3.06, 8.94], [11.28, 9.6, 7.41], [9.62, 1.38, 8.06], [10.77, 3.86, 6.82], [0.35, 7.42, 5.79], [7.38, 7.36, 9.2], [1.48, 11.28, 7.49], [9.17, 6.48, 3.43], [2.73, 7.0, 8.91], [2.86, 2.64, 6.74], [6.37, 1.93, 11.29], [2.2, 1.48, 1.44], [3.06, 6.7, 5.81], [1.05, 10.0, 5.02], [1.73, 4.27, 0.11], [7.88, 0.75, 4.89], [9.98, 10.83, 9.05], [7.52, 4.84, 10.86], [0.48, 10.63, 2.22], [10.05, 4.06, 0.32], [2.47, 0.52, 4.97], [7.69, 1.52, 2.3], [7.86, 10.31, 7.33], [9.49, 3.73, 3.42], [11.36, 8.27, 3.37], [1.59, 9.88, 11.66], [7.86, 3.17, 6.56], [5.0, 2.0, 2.33], [1.96, 5.66, 3.43], [9.07, 6.6, 0.66], [0.16, 1.55, 6.8], [8.78, 5.25, 8.12], [4.16, 0.32, 10.38], [9.72, 1.37, 10.79], [5.21, 2.16, 8.6], [9.31, 7.62, 7.05], [11.45, 5.9, 2.04], [3.94, 5.92, 1.82], [1.66, 7.01, 11.23], [7.35, 5.52, 5.35], [0.19, 0.7, 9.44], [0.09, 7.26, 8.51], [8.6, 10.82, 11.39], [8.89, 8.96, 2.03], [7.75, 4.09, 1.72], [6.2, 5.3, 7.65], [6.1, 11.34, 3.46], [4.14, 5.63, 10.77], [1.11, 3.52, 5.04], [3.89, 2.74, 11.71], [0.67, 3.38, 2.46], [6.86, 3.41, 4.16], [5.03, 1.68, 5.17], [2.37, 8.87, 7.33], [4.12, 11.45, 7.62], [10.31, 0.85, 3.49], [6.46, 8.01, 6.56], [10.24, 11.47, 6.02], [1.47, 5.16, 7.36], [7.76, 2.75, 9.18], [6.68, 9.94, 1.44], [3.75, 8.86, 10.76], [6.27, 9.49, 10.54], [7.66, 9.34, 4.49]], "Ta": [[0.9, 3.33, 7.04], [9.26, 3.46, 7.88], [6.27, 1.52, 3.62], [10.3, 7.36, 2.03], [7.92, 5.09, 3.45], [11.31, 11.7, 7.72], [7.54, 6.68, 7.52], [1.74, 7.02, 7.1]], "Te": [[0.52, 0.83, 2.65], [4.79, 1.1, 0.36], [1.98, 8.6, 10.15], [2.63, 10.48, 6.24], [7.84, 10.5, 2.94], [9.33, 5.38, 10.96], [3.67, 6.36, 3.97], [10.31, 8.36, 8.48], [9.12, 2.74, 1.74], [3.6, 1.12, 8.72], [2.35, 5.43, 10.28], [6.62, 9.87, 6.1], [0.26, 4.79, 3.7], [11.56, 10.36, 0.43], [6.21, 3.36, 9.93], [5.34, 7.9, 10.1], [8.66, 0.35, 9.6], [6.23, 4.05, 6.03], [2.6, 3.36, 1.51], [11.52, 2.32, 10.39], [5.54, 5.54, 0.97], [7.83, 9.17, 0.09], [9.63, 1.33, 5.21], [3.18, 2.24, 4.9], [11.21, 8.97, 5.12]]}}, "density": {"method": "The volume that VASP's r²SCAN+rVV10 gave after the learned potential's quench.", "known_error": "It was 4% from the measured density (root mean square) in 45 oxide glasses and dense films.", "g_per_cm3": 5.91}, "thermal_conductivity": {"method": "Calculated by the harmonic theory of Allen and Feldman, in r²SCAN+rVV10 without spin, by our plane-wave PAW DFT code. That relaxed the cell's atoms again at its volume, to 0.003 eV/Å, and found its force constants by perturbation theory, at 500 eV and Γ. They were interpolated to 4×4×4 wavevectors, with the long-ranged forces of the Born charges. A mode's diffusivity sums its couplings to the others by the heat flux, and we gave that sum's delta function a Gaussian's standard deviation of 0.94 meV, which is four spacings of the lower half of the modes. The modes have Bose–Einstein statistics, and the structure is frozen at every temperature. Anharmonicity, the long free paths of sound waves, any electrons' heat and a film's interfaces are left out.", "known_error": "It usually reads low, and it failed its check on films. For about 55 bulk oxide glasses at room temperature, it gave a median 0.8 of the measured value, and 0.65 to 1.1 for eight in ten. About a quarter of those were measured as diffusivities, which we multiplied by our own heat capacities. For 19 oxide and nitride films the median was 0.8 too, but that range was 0.5 to 1.6, and it predicted the changes between one laboratory's films no better than assuming none. In–Zn and In–Ga–Zn oxides read 0.45 to 0.75, and no oxide of Hf or Zr could be checked. Other temperatures are nearly unchecked, and the cold values can be much lower still, as Si₃N₄'s was at 100 K.", "at_300_k_w_per_m_k": 0.537, "along_x_y_and_z_at_300_k_w_per_m_k": [0.495, 0.571, 0.545], "by_temperature_w_per_m_k": {"100 K": 0.299, "150 K": 0.39, "200 K": 0.455, "250 K": 0.502, "300 K": 0.537, "400 K": 0.58, "500 K": 0.605, "600 K": 0.62}}, "dielectric_response": {"method": "Perturbation theory in r²SCAN+rVV10 by our DFT code, on a shifted 2×2×2 mesh, with the ions' part from the harmonic modes at Γ. One soft mode can dominate that part in a cell.", "known_error": "These weren't themselves checked against measurements. In 356 oxide cells both constants were a median 2% above those of a method in VASP, whose static constant erred by about 25% against measured oxides. That one was 1.6 to 1.8 times too high for five of nine films with much La or Zr, and only 0.4 to 0.6 of the four highest measured constants, those of Nb₂O₅, SrTa₂O₆, LaLuO₃ and a bismuth borate.", "electronic_dielectric_constant": 4.46, "static_dielectric_constant": 24.2, "mean_born_charges_e": {"O": -2.36, "Ta": 6.75, "Te": 4.43}}, "run_times": ["r²SCAN+rVV10 relaxation, perturbation theory with a field and Allen–Feldman sums in our DFT code (103 atoms): 808 s on 16 vCPUs (AMD EPYC)."]}